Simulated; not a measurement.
{"formula": "BaF", "space_group": "R-3m", "property": "relaxed structure and formation energy", "method": {"name": "r²SCAN", "program": "dft", "known_error": "On oxides and halides in our tests, it missed measured formation enthalpies by 0.07 eV per atom and volumes by 1% on average. Its competing phases and elements may have used one too. Put on one zero, their energies agreed within 0.13 meV per atom in nine of ten, but about one magnetic run in fifty ended in another state."}, "notes": ["A learned potential took the relaxation's first steps, and DFT finished it. No distortion of lower symmetry was looked for, except any that an order of spins or orbitals brings, so the crystal may be unstable against one.", "The hull is built from a list of measured and predicted phases of these elements, in the same method. Most of those were relaxed by a learned potential and then loosely by DFT, which in a few left the potential's cell as it was.", "The states at the Fermi level are averaged over about 0.1 eV.", "A label such as Ba1 counts that element's sites, in the structure's order.", "The formation energy is relative to bcc Ba and F₂ molecules.", "Our list of phases has no other structure of this formula, so none was compared."], "values": {"formation_energy_eV_per_atom": -3.047, "energy_above_hull_meV_per_atom": 90, "cohesive_energy_eV_per_atom": 4.51, "band_gap_eV": 0.0, "states_at_fermi_level_per_eV_per_atom": 0.57, "unenhanced_sommerfeld_coefficient_mJ_per_K2_per_mol_of_atoms": 1.33, "density_g_per_cm3": 4.29, "volume_Å3_per_atom": 30.28, "magnetic_order": "none", "dimensions_of_bonding": 3, "is_polar": false, "nearest_neighbours_Å": {"Ba–F": 2.63}, "neighbours": {"Ba1": "2 F at 2.63 Å (180° apart)", "Ba2": "6 F at 2.73 Å", "F": "4 Ba (1 at 2.63 and 3 at 2.73 Å)"}, "lowest_mixture_of_other_formulas": [{"formula": "BaF2", "space_group": "Fm-3m", "share_of_atoms": 0.75, "formation_energy_eV_per_atom": -4.183, "structure_is_from": "the Materials Project"}, {"formula": "Ba", "share_of_atoms": 0.25}], "energy_above_that_mixture_meV_per_atom": 90}, "structure": {"cell": {"a": 4.479, "c": 20.911}, "sites": [["Ba", "3a", 0, 0, 0], ["Ba", "3b", 0, 0, 0.5], ["F", "6c", 0, 0, 0.1256]], "relaxed_in": "r²SCAN", "before_relaxation": {"source": "a calculated one from the Alexandria database", "space_group": "R-3m", "cell": {"a": 4.496, "c": 21.398}, "sites": [["Ba", "3a", 0, 0, 0], ["Ba", "3b", 0, 0, 0.5], ["F", "6c", 0, 0, 0.1245]]}}, "notes_on_the_results": {"notes": ["Through its 2 F, Ba1 shares corners with 6 Ba (Ba–F–Ba 108°). Through its 6 F, Ba2 shares edges with 6 Ba, and corners with 6 Ba (Ba–F–Ba 108°).", "No moments survive from a start with parallel spins."]}, "run_times": {"relaxation_and_ground_state": ["The learned potential PET-MAD, first guess at the structure, which DFT may not use (4 atoms): 18 s on 4 vCPUs (AMD EPYC).", "r²SCAN single point, 3 runs (4 atoms): from 5 s (196 k-points, light settings) to 11 s (108 k-points, spin-polarised) on 4 vCPUs (AMD EPYC), summing to 23 s.", "r²SCAN relaxation (4 atoms, 338 k-points, 5 steps): 11 s on 4 vCPUs (AMD EPYC).", "r²SCAN relaxation (4 atoms, 2,048 k-points, 4 steps): 14 s on 16 vCPUs (AMD EPYC).", "r²SCAN single point with band energies (4 atoms, 392 k-points, bands at 213 k-points): 17 s on 4 vCPUs (AMD EPYC).", "Together these used 8.3 vCPU-minutes."]}}